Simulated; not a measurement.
{"formula": "Al5Si", "space_group": "Cmmm", "property": "phonon-limited electrical resistivity", "method": {"name": "Harmonic phonons and their coupling to the electrons by linear response in r²SCAN, without spin–orbit coupling, and then the Boltzmann equation, whose result our own script scales to the converged plasma energy", "program": "dft", "known_error": "In our tests it gave 0.35 to 1.6 times the measured resistivities of 37 compounds, and typically 0.85 times."}, "notes": ["The mesh of phonons stands for a supercell 12 Å wide. The electrons' smearing of 0.4 eV, with which the phonons were calculated, can hide a weak charge-density wave. For the sums over the Fermi surface, the phonons and their coupling were interpolated onto a much denser mesh.", "The resistivity that is given without an axis is the inverse of the conductivity's mean over directions, the mean free path is a mean too, and the plasma energy a root mean square.", "In our tests on 20 superconductors, λ in r²SCAN was typically 1.5 times the value inferred from experiment."], "caution": "Some of these results are doubtful; see the notes after them.", "structure": {"cell": {"a": 3.966, "b": 11.783, "c": 3.981}, "sites": [["Al", "2a", 0, 0, 0], ["Al", "4i", 0, 0.3343, 0], ["Al", "4j", 0, 0.1661, 0.5], ["Si", "2c", 0.5, 0, 0.5]], "relaxed_in": "r²SCAN", "starting_structure": "a calculated one from the Alexandria database"}, "values": {"resistivity_300K_microohm_cm": 4.8, "resistivity_by_axis_300K_microohm_cm": {"a": 4.7, "b": 5.1, "c": 4.7}, "resistivity_rise_300K_percent_per_K": 0.38, "resistivity_77K_microohm_cm": 0.56, "resistivity_of_8nm_wire_along_best_of_three_axes_300K_microohm_cm": 13, "current_weighted_mean_free_path_300K_nm": 13, "drude_lifetime_300K_fs": 8.2, "electronic_thermal_conductivity_by_wiedemann_franz_300K_W_per_m_K": 150, "plasma_energy_eV": 11.1, "plasma_energy_by_axis_eV": {"a": 11, "b": 11, "c": 11}, "root_mean_square_fermi_speed_1e6_m_per_s": 1.39, "states_of_both_spins_at_fermi_level_per_eV_per_atom": 0.38, "electron_phonon_coupling_lambda": 0.63, "transport_electron_phonon_coupling": 0.55, "phonon_energy_below_which_half_of_the_transport_coupling_lies_meV": 22, "phonon_energy_below_which_half_of_the_resistivity_at_77K_lies_meV": 18}, "ground_state": {"method": "r²SCAN", "program": "dft", "energy_above_hull_meV_per_atom": 96, "magnetic_order": "none"}, "notes_on_the_results": {"notes": ["In μΩ cm, the resistivity is 1207 times the transport coupling, λ_tr, over the square of the plasma energy in eV, times 0.92 for how fully 300 K excites the phonons, and times 0.97 for the rest: the current favours the states that scatter least, and the bands change within kT of the Fermi level. The rise with temperature and the value at 77 K are by Ziman's formula, which at 77 K lay 10 to 80% above the full Boltzmann equation in our tests.", "The wire is a square one along a, the best of three directions at right angles, whose walls scatter every electron diffusely. Wires in other directions may differ: in our two tests on cubic metals, they gave up to 7% more in NiAl, and about twice as much in ReO₃.", "The mean free path isn't scaled to the converged plasma energy, and its convergence with the mesh for the Fermi surface wasn't checked. With an eighth of the points on the mesh for the Fermi surface, the resistivity comes out within 1%, and the wire's differs by under 1%. The full mesh's density of states is within 3% of the converged one. The phonons' own mesh wasn't refined. The phonons were calculated directly at none of the wavevectors that would double the primitive cell, so an instability there could be missed."]}, "run_times": {"this_property": ["r²SCAN single point (6 atoms, 120 k-points): 3 s on 4 vCPUs (Intel Xeon 6975P-C).", "r²SCAN relaxation, 2 runs (6 atoms): 12 s (400 k-points, 6 steps) and 21 s (972 k-points, 7 steps) on 4 vCPUs (Intel Xeon).", "r²SCAN DFPT electron–phonon coupling with its ground state, Boltzmann resistivity and Eliashberg equations (6 atoms, 405 k-points, 15-point q-mesh, 15,000-point fine k- and q-mesh): 67 min on 16 vCPUs (AMD EPYC).", "Together these used 18 vCPU-hours."]}}